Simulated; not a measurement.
{"formula": "CsCr(NH3)6(ClO4)2Cl2", "space_group": "R-3", "property": "magnetic ordering temperature, exchange couplings and magnons", "method": {"name": "r²SCAN+U+rVV10 (U = 1 eV on Cr) fit to collinear orders' energies, with a classical Monte Carlo", "program": "The DFT code and UppASD 6.0.2", "known_error": "On oxides and fluorides with a U it was mostly too low, and came within a quarter of the measured ordering temperature for 7 of 9 in our first test but only 1 of 11 in a second, where it gave 0.1 to 2 times the measured one, and it was far too high for a ferromagnetic iodide."}, "notes": ["These values belong to the calculated collinear order, which may well not be the real one, and another order would have others.", "The couplings are from the energies of collinear orders, with the relaxed crystal held. 6 runs were made, in cells of up to 76 atoms. The k-meshes have 16 to 18 points.", "The remaining notes are on the crystal's structure and ground state.", "In our tests on oxides, the gap in r²SCAN with a U missed measured ones by 0.5 eV on average, and was about as often too wide as too narrow.", "r²SCAN+U+rVV10 can choose the wrong magnetic order, or give one to a crystal that really has none."], "caution": "The crystal's structure or ground state is in some doubt; see the notes after the results.", "values": {"curie_temperature_K": null}, "structure": {"cell": {"a": 7.237, "c": 27.103}, "sites": [["Cs", "3a", 0, 0, 0], ["Cr", "3b", 0, 0, 0.5], ["O", "6c", 0, 0, 0.3648], ["O", "18f", 0.0693, 0.2134, 0.7067], ["N", "18f", 0.0661, 0.5765, 0.1227], ["H", "18f", 0.0369, 0.3257, 0.551], ["H", "18f", 0.0707, 0.5325, 0.8597], ["H", "18f", 0.0687, 0.5134, 0.0893], ["Cl", "6c", 0, 0, 0.1297], ["Cl", "6c", 0, 0, 0.3112]], "relaxed_in": "r²SCAN+U+rVV10 (U = 1 eV on Cr)", "starting_structure": "a measured one from the Crystallography Open Database"}, "ground_state": {"method": "r²SCAN+U+rVV10", "program": "dft", "energy_above_hull_meV_per_atom": 406, "magnetic_order": "ferromagnetic", "kind_of_order_is_decided_in_this_method": false}, "notes_on_the_results": {"notes": ["They are fitted to E = −Σ J e·e over pairs of unit vectors, so a positive J favours parallel spins. There are 2 couplings, out to 10.0 Å, which take in those of longer bonds. The fit misses the energies by 0.00 meV per spin, where those energies span 0.01 meV per spin. The spins are Cr 3.0 μB, by the orders' net moments.", "No coupling reaches 0.01 meV, so its spins are as good as free, and there are no values.", "The remaining notes are on the crystal's structure and ground state.", "The magnetic order is undecided, since the lowest states are too close to rank with confidence. The spins lie 7.2 Å or more apart and hardly couple, so they would be paramagnetic at all but the lowest temperatures."]}, "run_times": {"this_property": ["r²SCAN+U+rVV10 single point, 6 runs (76 atoms, spin-polarised): from 12 s (16 k-points) to 24 s (18 k-points) on 16 vCPUs (AMD EPYC), summing to 1.8 min."]}}